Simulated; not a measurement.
{"film": "amorphous In–Ga–Zn oxide (In:Ga:Zn = 2:1:1)", "defect": "an oxygen vacancy", "method": "Plane-wave PAW DFT in VASP 6.6.1, with the potentials In_d, Ga_d_GW, Zn, O and H, at 450 eV, in a periodic amorphous cell of about 72 metal atoms, made self-consistent at the one k-point (¼, ¼, ¼). Each run begins with a rough one in PBEsol, which in a charged cell gives a BRMIX warning, as it starts from neutral atoms. Every run is a single point at a structure that r²SCAN relaxed in our DFT code, in a cell that a learned potential had quenched. A defect's structure is a minimum from a search about one site. It needn't be the lowest there, nor its charge the stable one. The cell has one defect for about 100 O, and a uniform background cancels any charge. Its O are matched to the perfect film's by the least movement, which also names any vacant site, and a distance from the defect is from the nearest of that site and its H. The O K edge is the absorption of X-rays by one O's 1s electron, in the dipole approximation, as the mean of three polarisations. The cell is made self-consistent, without spin, with a whole 1s electron or half of one taken from that O and from the cell, in the meta-GGA r²SCAN or LAK. With that density held, the empty levels are found at four special k-points. A line's energy is its level, plus the cost in total energy of the whole hole in the same functional, plus one constant for each method, which puts crystalline ZnO's highest peak at 537.6 eV, the median of seven published spectra, which span 1.1 eV. Lines are Gaussians, 1 eV wide at half height, and there are no vibrations or excitations of a second electron. Everything is for 528 to 548 eV. The edge is where the cross-section first reaches 0.25 Mb, the mean energy is weighted by it, and a peak is a maximum that stands out by 3% of the highest. An initial-state shift is the depth of r²SCAN's 1s level with no hole, less the mean in the perfect cell. For that, the levels of the half of the atoms that lie furthest from the defect are aligned with the perfect cell's. The O is the hydroxyl's, or at a vacancy the one within 4 Å whose level the vacancy changes most, up or down. It's compared with the O at the same site of the perfect film. A film's spectrum would be the mean over all its O. In, Ga and Zn count as bonded to O within 2.65, 2.35 and 2.5 Å, and to H within 2.45, 2.2 and 2.25, and H to O within 1.3.", "film's_making": "The film is modelled by 8 cubic, periodic and stoichiometric cells of 171 atoms, with no surface and no hydrogen of their own. A learned potential cooled each from a melt, at 10 K/ps from 1,900 to 700 K, at no pressure. r²SCAN relaxed the cells to zero pressure, though a cube keeps a shear stress of about 1 GPa, and aged them: it put a vacancy (neutral, and +2) or a proton at each O, or a hydride beside each metal atom, relaxed, undid that and relaxed again, and kept any form that was over 0.04 eV lower with no O–O or metal–metal bond. A wider search can still find lower ones. A sputtered or ALD film isn't made so, and its structure may differ.", "known_errors": "At three sites in r²SCAN with a whole hole, a 3×3×3 mesh in place of the four k-points changed the cross-section by 1% on average, and moved the edge and peaks by at most 0.1 eV, though a faint peak can come or go. No larger cell was tried, and no second code has repeated a spectrum.", "lab_check": "Six measured peaks of crystalline β-Ga₂O₃, In₂O₃ and Mg(OH)₂ were compared with our nearest ones. On the scale that we had fixed beforehand, from the highest peaks of ZnO and MgO, r²SCAN's with a whole hole were 1.0 eV off on average, or 30% of the peaks' spacing, which misses our bar of 15%. That matched different peaks of MgO, so after seeing the spectra we set the scale here on ZnO alone. On it the miss is 0.5 eV (15%) with a whole hole in either functional, which is no fresh test. Half a hole does as well on the oxides, but gives no separate first peak in the hydroxide. The heights weren't checked, and we found no measured spectrum of a film like these or of a defect.", "series": "O K edges: oxygen vacancies in amorphous In–Ga–Zn oxide (In:Ga:Zn = 2:1:1)", "cell": {"name": "cell 1, site 106", "atoms_with_no_defect": "In36 Ga18 Zn18 O99", "side_Å": 13.07, "film's_density_g/cm³": 6.1}, "charge": "0", "metals_about_the_vacant_site_in_the_perfect_film": "In4", "atoms_within_4_Å_of_the_defect_or_described_below,_by_their_numbers_in_this_cell,_xyz_in_Å": "the vacant site: 0.00 0.00 0.00; In 29: 0.21 1.68 0.16; In 5: -1.86 -0.45 0.11; In 23: 1.00 -1.76 1.28; O 93: 1.90 -1.57 -0.80; In 7: 1.25 -0.41 -2.34; O 151: -1.12 -2.02 1.66; O 111: -1.54 -2.10 -1.17; O 157: 1.84 1.55 -1.79; O 83: -0.79 2.75 -1.34; O 102: -2.72 0.59 -1.63; O 97: -0.69 2.66 1.83; O 104: -0.58 -0.32 -3.33; O 130: 1.97 2.76 0.62; In 30: -1.39 1.60 -2.92; O 115: 0.56 -0.90 3.47; O 86: 3.03 -1.58 1.51; O 110: -3.65 0.44 0.99; Zn 65: -1.37 -1.19 3.43; Ga 41: 3.75 -1.02 -0.24; O 161: 0.96 -3.78 0.56; Zn 56: -2.06 -1.62 -2.99", "O": "atom 93", "is": "the most changed O within 4 Å", "neighbours_(and_how_many_O_each_metal_has)": "Ga at 2.01 Å (5 O), In at 2.03 Å (4 O), In at 2.27 Å (5 O), In at 2.27 Å (5 O)", "from_the_defect_Å": 2.59, "in_the_perfect_film": "Ga at 1.96 Å (5 O), In at 2.03 Å (5 O), In at 2.18 Å (5 O), In at 2.35 Å (6 O)", "moved_from_there_Å": 0.22, "initial-state_shift_in_r²SCAN_eV": 0.62, "of_which_the_change_from_the_perfect_film_eV": 0.54, "absorption_in_the_perfect_film": {"cross-section_in_Mb_at_every_0.5_eV_from_528_eV": {"r²SCAN, whole hole": "0.00 0.00 0.00 0.00 0.00 0.02 0.07 0.15 0.34 0.61 0.76 0.69 0.66 0.82 0.87 0.74 0.72 0.80 0.85 0.81 0.70 0.69 0.71 0.63 0.57 0.55 0.50 0.42 0.38 0.42 0.47 0.45 0.36 0.28 0.27 0.31 0.32 0.31 0.34 0.38 0.44", "r²SCAN, half a hole": "0.00 0.00 0.00 0.00 0.01 0.04 0.10 0.20 0.39 0.61 0.73 0.70 0.64 0.71 0.83 0.83 0.88 0.98 1.01 0.88 0.81 0.90 0.91 0.82 0.77 0.72 0.59 0.50 0.50 0.55 0.58 0.51 0.39 0.34 0.35 0.36 0.35 0.36 0.39 0.44 0.49", "LAK, whole hole": "0.00 0.00 0.00 0.00 0.01 0.03 0.08 0.18 0.37 0.62 0.71 0.64 0.65 0.81 0.83 0.73 0.72 0.77 0.82 0.78 0.65 0.65 0.66 0.59 0.54 0.53 0.48 0.41 0.39 0.43 0.46 0.44 0.34 0.27 0.28 0.31 0.30 0.30 0.33 0.37 0.44"}, "peaks_in_eV_(and_Mb)": {"r²SCAN, whole hole": "533.0 (0.76), 534.8 (0.88), 537.1 (0.85), 538.8 (0.72), 543.1 (0.47)", "r²SCAN, half a hole": "533.1 (0.74), 536.8 (1.01), 538.8 (0.93), 542.9 (0.58)", "LAK, whole hole": "532.9 (0.71), 534.8 (0.85), 537.1 (0.82), 538.8 (0.67), 543.1 (0.47)"}, "edge_eV": {"r²SCAN, whole hole": 531.81, "r²SCAN, half a hole": 531.66, "LAK, whole hole": 531.72}, "mean_energy_eV": {"r²SCAN, whole hole": 538.56, "r²SCAN, half a hole": 538.78, "LAK, whole hole": 538.54}}, "absorption_with_the_defect": {"cross-section_in_Mb_at_every_0.5_eV_from_528_eV": {"r²SCAN, whole hole": "0.00 0.00 0.00 0.00 0.00 0.01 0.07 0.31 0.66 0.79 0.73 0.61 0.62 0.87 0.95 0.74 0.60 0.63 0.70 0.72 0.71 0.70 0.68 0.59 0.50 0.48 0.49 0.47 0.41 0.37 0.38 0.38 0.32 0.27 0.27 0.30 0.33 0.32 0.33 0.39 0.46", "r²SCAN, half a hole": "0.00 0.00 0.00 0.00 0.00 0.03 0.15 0.43 0.73 0.85 0.77 0.61 0.65 0.88 1.02 0.88 0.73 0.74 0.84 0.88 0.87 0.90 0.86 0.73 0.64 0.62 0.60 0.55 0.49 0.48 0.49 0.42 0.34 0.32 0.34 0.35 0.35 0.35 0.39 0.47 0.53", "LAK, whole hole": "0.00 0.00 0.00 0.00 0.00 0.01 0.10 0.38 0.69 0.75 0.66 0.56 0.62 0.88 0.91 0.71 0.60 0.62 0.67 0.69 0.68 0.66 0.63 0.54 0.47 0.45 0.47 0.46 0.41 0.37 0.38 0.37 0.31 0.27 0.27 0.30 0.32 0.31 0.33 0.39 0.46"}, "peaks_in_eV_(and_Mb)": {"r²SCAN, whole hole": "532.5 (0.79), 534.8 (0.97), 537.6 (0.73)", "r²SCAN, half a hole": "532.5 (0.85), 535.0 (1.02), 538.6 (0.91)", "LAK, whole hole": "532.3 (0.75), 534.8 (0.94), 537.5 (0.70)"}, "edge_eV": {"r²SCAN, whole hole": 531.41, "r²SCAN, half a hole": 531.2, "LAK, whole hole": 531.3}, "mean_energy_eV": {"r²SCAN, whole hole": 538.34, "r²SCAN, half a hole": 538.42, "LAK, whole hole": 538.32}}, "change_from_the_perfect_film_eV": {"edge": {"r²SCAN, whole hole": -0.4, "r²SCAN, half a hole": -0.45, "LAK, whole hole": -0.42}, "mean energy": {"r²SCAN, whole hole": -0.22, "r²SCAN, half a hole": -0.36, "LAK, whole hole": -0.22}}, "run_times": ["r²SCAN ground state, with core levels and field gradients, in VASP, 2 runs (170 to 171 atoms): 657 s each on 16 vCPUs (AMD EPYC).", "r²SCAN single point with a core hole, and its absorption at that density, in VASP, 2 runs (170 to 171 atoms): 1,478 to 2,348 s each on 16 vCPUs (Intel Xeon).", "r²SCAN single point with half a core hole, and its absorption at that density, in VASP, 2 runs (170 to 171 atoms): 1,444 to 1,491 s each on 16 vCPUs (AMD EPYC, Intel Xeon).", "LAK single point with a core hole, and its absorption at that density, in VASP, 2 runs (170 to 171 atoms): 2,787 to 2,917 s each on 16 vCPUs (AMD EPYC).", "LAK ground state, with core levels and field gradients, in VASP, 2 runs (170 to 171 atoms): 837 to 1,118 s each on 16 vCPUs (AMD EPYC)."]}